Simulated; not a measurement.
{"formula": "Mg16CrAl12", "space_group": "R3m", "property": "relaxed structure and formation energy", "method": {"name": "r²SCAN", "program": "dft", "known_error": "On magnetic metals in our tests, it missed measured formation enthalpies by 0.08 eV per atom and volumes by 2% on average. Its competing phases and elements may have used any of our builds. Put on one zero, their energies agreed within 0.13 meV per atom in nine of ten, but about one magnetic run in fifty ended in another state."}, "notes": ["A learned potential took the relaxation's first steps, and DFT finished it. No distortion of lower symmetry was looked for, except any that an order of spins or orbitals brings, so the crystal may be unstable against one.", "The hull is built from a list of measured and predicted phases of these elements, in the same method. Most of those were relaxed by a learned potential and then loosely by DFT, which in a few left the potential's cell as it was.", "In our tests the cohesive energies of 22 transition metals missed by 0.4 eV per atom on average, and a compound carries its elements' errors in proportion.", "The states at the Fermi level are averaged over about 0.1 eV.", "A label such as Mg1 counts that element's sites, in the structure's order.", "The formation energy is relative to hcp Mg, antiferromagnetic bcc Cr and fcc Al.", "The relaxed crystal is itself among the listed phases, one from the Materials Project.", "r²SCAN puts the magnetic metals Cr, Fe and Co too low in energy beside many of their compounds, so one that has been made can seem unstable, most of all where that element is among its competing phases. In our tests, the formation energies of CoSb, Co₂P, Zr₂Co, HfCo₂, FeGe, FeSi and Cr₃Si lay about 0.1 to 0.2 eV per atom above measured ones, but those of Pt's alloys with Cr or Fe (CrPt₃, FePt, FePt₃ and Fe₃Pt) lay about as far below.", "r²SCAN can give a metal moments that are too large, or that the real one lacks, and can choose the wrong order."], "caution": "Some of these results are doubtful; see the notes after them.", "values": {"formation_energy_eV_per_atom": -0.005, "energy_above_hull_meV_per_atom": 37, "cohesive_energy_eV_per_atom": 2.56, "band_gap_eV": 0.0, "states_at_fermi_level_per_eV_per_atom": 0.32, "unenhanced_sommerfeld_coefficient_mJ_per_K2_per_mol_of_atoms": 0.75, "density_g_per_cm3": 2.25, "volume_Å3_per_atom": 19.48, "magnetic_order": "antiferromagnetic", "kind_of_order_is_decided_in_this_method": true, "net_moment_μB_per_formula_unit": 0.0, "dimensions_of_bonding": 3, "is_polar": true, "nearest_neighbours_Å": {"Al–Al": 2.65, "Mg–Cr": 2.86, "Mg–Al": 2.87, "Mg–Mg": 3.0}, "neighbours": {"Mg1": "1 Cr at 2.86 Å, 12 Al (3 at 3.11, 6 at 3.18 and 3 at 3.20 Å) and 3 Mg at 3.12 Å", "Mg2": "5 Al (2 at 2.93, 1 at 2.94 and 2 at 3.12 Å), 1 Cr at 3.05 Å and 7 Mg (6 at 3.06 to 3.20 and 1 at 3.60 Å)", "Mg3": "7 Mg (4 at 3.00 to 3.12 and 3 at 3.50 to 3.60 Å) and 9 Al (6 at 3.06 to 3.10 and 3 at 3.48 Å)", "Mg4": "5 Al (1 at 2.90, 2 at 2.96 and 2 at 3.14 Å) and 7 Mg at 3.00 to 3.12 Å", "Mg5": "5 Al at 2.87 to 3.12 Å and 8 Mg at 3.01 to 3.50 Å", "Cr": "4 Mg (1 at 2.86 and 3 at 3.05 Å) and 6 Al at 2.90 Å", "Al1": "3 Al (1 at 2.67 and 2 at 2.75 Å) and 9 Mg at 2.92 to 3.48 Å [distorted icosahedron]", "Al2": "3 Al (1 at 2.67 and 2 at 2.74 Å) and 8 Mg at 2.90 to 3.11 Å", "Al3": "3 Al (1 at 2.65, 1 at 2.69 and 1 at 2.75 Å), 8 Mg at 2.87 to 3.48 Å and 1 Cr at 2.90 Å [distorted icosahedron]"}, "lowest_mixture_of_other_formulas": [{"formula": "Mg3Al2", "space_group": "P4_132", "share_of_atoms": 0.776, "formation_energy_eV_per_atom": -0.018, "structure_is_from": "OQMD"}, {"formula": "CrAl3", "space_group": "I4/mmm", "share_of_atoms": 0.138, "formation_energy_eV_per_atom": -0.201, "structure_is_from": "the Materials Project"}, {"formula": "Mg", "share_of_atoms": 0.086}], "energy_above_that_mixture_meV_per_atom": 37}, "structure": {"cell": {"a": 14.647, "c": 9.121}, "sites": [["Mg", "3a", 0, 0, 0], ["Mg", "9b", 0.1004, 0.8996, 0.4973], ["Mg", "9b", 0.1163, 0.8837, 0.8901], ["Mg", "9b", 0.2009, 0.7991, 0.1206], ["Mg", "18c", 0.0387, 0.3603, 0.3656], ["Cr", "3a", 0, 0, 0.3133], ["Al", "9b", 0.2089, 0.7911, 0.6092], ["Al", "9b", 0.2709, 0.7291, 0.3725], ["Al", "18c", 0.001, 0.1829, 0.1888]], "relaxed_in": "r²SCAN", "before_relaxation": {"source": "a calculated one from the Alexandria database", "space_group": "R3m", "cell": {"a": 14.763, "c": 9.145}, "sites": [["Mg", "3a", 0, 0, 0], ["Mg", "9b", 0.0993, 0.9007, 0.4993], ["Mg", "9b", 0.116, 0.884, 0.8923], ["Mg", "9b", 0.2003, 0.7997, 0.1245], ["Mg", "18c", 0.0394, 0.3602, 0.3696], ["Cr", "3a", 0, 0, 0.3096], ["Al", "9b", 0.2079, 0.7921, 0.6124], ["Al", "9b", 0.2711, 0.7289, 0.377], ["Al", "18c", 0.0007, 0.1819, 0.1916]]}}, "notes_on_the_results": {"notes": ["Learned potentials relaxed some other structures of this formula and put them higher, and DFT didn't calculate them, so one may still be lower. The nearest is in space group I-43m, and is estimated to lie about 10 meV per atom higher.", "A non-collinear magnetic order, of which none was calculated, is likely to be lower."]}, "run_times": {"relaxation_and_ground_state": ["The learned potential PET-OMat, first guess at the structure, which DFT may not use (29 atoms): 9 s on 4 vCPUs (AMD EPYC).", "r²SCAN single point (29 atoms, 3×3×3 k-mesh, spin-polarised): 71 s on 4 vCPUs (Intel Xeon).", "r²SCAN single point, 7 runs (spin-polarised): from 11 s (29 atoms, 4×4×4 k-mesh, light settings) to 73 s (58 atoms, 108 k-points) on 16 vCPUs, summing to 3.6 min.", "r²SCAN relaxation, 2 runs (spin-polarised): 64 s (29 atoms, 80 k-points, 5 steps) and 2.6 min (58 atoms, 108 k-points, 4 steps) on 16 vCPUs (Intel Xeon).", "r²SCAN single point with band energies (58 atoms, 108 k-points, bands at 89 k-points, spin-polarised): 3.4 min on 16 vCPUs (AMD EPYC).", "Together these used 2.9 vCPU-hours."]}}